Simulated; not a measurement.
{"formula": "LaMn2Ni3", "space_group": "P6/mmm", "property": "plasma frequency and Fermi velocity", "method": {"name": "r²SCAN", "program": "The DFT code and BoltzTraP2 26.3.1", "known_error": "In our tests on 28 metals, its plasma frequencies missed the measured ones by 13% in the median and were mostly too high, most of all in the magnets Fe and FeSn, at 1.7 and 2.6 times the measured."}, "notes": ["BoltzTraP2 interpolated the bands from 189 irreducible k-points. The sums over the Fermi surface are at 300 K, without spin–orbit coupling. The plasma frequency is Drude's, unscreened. All electrons are taken to have one mean free path λ, which isn't calculated. Correlations that make electrons heavier are left out.", "These are the figures of the magnetic order that is given, and can change much with that order.", "The remaining notes are on the crystal's structure and ground state.", "r²SCAN can give a metal moments that are too large, or that the real one lacks, and can choose the wrong order.", "r²SCAN's large moments on Mn made several metals' volumes over 5% too large in our tests."], "structure": {"cell": {"a": 5.26, "c": 3.914}, "sites": [["La", "1a", 0, 0, 0], ["Mn", "2c", "1/3", "2/3", 0], ["Ni", "3g", 0.5, 0, 0.5]], "relaxed_in": "r²SCAN", "starting_structure": "a calculated one from the Materials Project"}, "values": {"plasma_frequency_eV": 4.17, "rms_fermi_velocity_1e5_m_per_s": 4.59, "resistivity_times_mean_free_path_1e-16_ohm_m2": 13.8, "lowest_plasma_frequency_eV": 3.73, "highest_plasma_frequency_eV": 4.94, "resistivity_times_mean_free_path_along_best_axis_1e-16_ohm_m2": 9.17, "resistivity_times_mean_free_path_along_worst_axis_1e-16_ohm_m2": 18.6, "spin_polarisation_of_current_percent": 6}, "ground_state": {"method": "r²SCAN", "program": "dft", "energy_above_hull_meV_per_atom": 39, "magnetic_order": "ferromagnetic"}, "notes_on_the_results": {"notes": ["The plasma frequency is 3.73 eV in the ab plane and 4.94 along c, with a root mean square of 4.17.", "The resistivity times λ is 18.6 × 10⁻¹⁶ Ω m² in the ab plane and 9.17 along c, with a harmonic mean of 13.8.", "The mean plasma frequency is 3.04 eV for the majority spin and 2.86 eV for the minority spin, which add in squares. In these sums the two spins have 0.16 and 0.33 states per eV and atom, with root-mean-square velocities of 5.80 and 3.86 × 10⁵ m/s. With one relaxation time, the current's spin polarisation is 6%, in favour of the majority spin."]}, "run_times": {"this_property": ["r²SCAN single point with band energies (6 atoms, 1,300 k-points, bands at 84 k-points, spin-polarised): 22 s on 4 vCPUs (AMD EPYC).", "r²SCAN single point with band energies, 2 runs (6 atoms, 1,300 k-points, spin-polarised): 11 s (bands at 189 k-points) and 18 s (bands at 320 k-points) on 16 vCPUs (AMD EPYC).", "BoltzTraP2, band interpolation and Boltzmann transport, 2 runs (6 atoms, 10 bands): 9 s (84 irreducible k-points) and 11 s (189 irreducible k-points) on 4 vCPUs (AMD EPYC).", "Together these used 11 vCPU-minutes."]}}